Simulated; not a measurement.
{"formula": "AlF3", "space_group": "R-3c", "property": "a dopant's or impurity's charge states, levels and formation energy", "of": {"defect": "interstitial K"}, "series": ["Guests between the atoms in AlF3 (R-3c)", "K between the atoms in different crystals"], "results": {"r²SCAN": {"method": {"name": "r²SCAN supercell at one k-point, searched from several starting structures in PBEsol, corrected for its size, and set against HSE06's band edges, with the energies of the states that are stable or nearly so from a larger supercell of 152 atoms", "program": "VASP 6.6.1 for the supercells and the alignment of the band edges, and our DFT code for the host's permittivities, gap in HSE06 and competing phases, with our own scripts for the search, the relaxations and the size correction", "known_error": "As it's run here, against 10 measured levels of interstitials (all in Si or Ge), this method was 0.08 eV off on average, or 7% of the gap (18% at worst), where guessing mid-gap is 27% off. Any that it didn't find in the gap (2) count as at its edge. That passed our mark. The tests of the method as it's run here weren't blind: the calculation, and our rules for which values count, were refined after results on those cases had been seen, though nothing was fitted to them. Formation energies were checked only for 8 interstitial 3d metals in Si, and were 0.43 eV (16%) from measured ones on average, and mostly too low.", "formation_energies": "They are VASP's, all shifted by under 0.01 eV, which is our DFT code's difference from it on single points at a charge of +1, each with its own elements. That is because VASP's PAW files here are lighter."}, "values": {"host_band_gap_in_HSE06_eV": 10.52, "stable_charges": [1, 0], "further_charges_may_be_stable": true, "transition_levels": [{"charges": "+1/0", "above_valence_band_eV": null, "below_conduction_band_eV": null}], "formation_energy_with_fermi_level_at_valence_band_top_eV": {"+1": -4.96, "0": null}, "formation_energy_with_fermi_level_in_mid_gap_eV": 0.3, "growth_for_these_energies": {"favours_the_defect": "most", "chemical_potentials_from_elements_at_0_K_eV": {"K": -1.28}, "in_equilibrium_with": ["elemental Al", "solid KAlF₄ from the Materials Project"]}, "unpaired_electrons": {"+1": 0, "0": 1}}, "bader_charges": {"method": "Bader's partition of r²SCAN's density in our DFT code, on VASP's structures and spins, in units of e. They are usually much smaller than formal charges.", "by_the_cell's_charge": {"+1": {"guest": 0.85, "nearest_neighbours": [{"element": "F", "count": 12, "mean_charge": -0.89, "in_the_perfect_crystal": -0.89}]}}}, "second_code": {"method": "Our DFT code repeated the stable states in r²SCAN as single points on VASP's structures and spins, with its own PAW files and its own energies of the elements. It then searched each for a lower electronic state, with the spin free and the atoms held. The structures, the band edges, any change in a larger supercell and any hydrogen-like estimate are taken from the first calculation, so those aren't checked. For a localised carrier only the closed shell at its structure was repeated, since its energy is taken from that.", "formation_energy_from_the_elements_in_mid_gap": {"VASP_eV": -0.98, "dft_eV": -0.98, "difference_as_percent": 0.0}, "search_by_charge": {"+1": "It found no state more than 0.05 eV lower."}}}, "HSE06": {"method": {"name": "HSE06 supercell at one k-point, with the atoms relaxed from where r²SCAN left them after a search in PBEsol, and corrected for its size, with r²SCAN's changes of energy in a larger supercell of 152 atoms", "program": "Our DFT code, after the semilocal runs in VASP 6.6.1, with our own scripts for the search, the relaxations and the size correction", "known_error": "As it's run here, against 9 measured levels of interstitials (all in Si or Ge), this method was 0.13 eV off on average, or 12% of the gap (28% at worst), where guessing mid-gap is 26% off. Any that it didn't find in the gap (2) count as at its edge. That missed our pass mark, since it lacked over a fifth of the levels. It gave no value for 1 more. The tests of the method as it's run here weren't blind: the calculation, and our rules for which values count, were refined after results on those cases had been seen, though nothing was fitted to them."}, "values": {"host_band_gap_eV": 10.54, "stable_charges": [1, 0], "further_charges_may_be_stable": true, "transition_levels": [{"charges": "+1/0", "above_valence_band_eV": null, "below_conduction_band_eV": null}]}}, "DD-RSH-CAM": {"method": {"name": "DD-RSH-CAM supercell at one k-point, with the atoms relaxed from where r²SCAN left them after a search in PBEsol, and corrected for its size, with r²SCAN's changes of energy in a larger supercell of 152 atoms", "program": "Our DFT code, after the semilocal runs in VASP 6.6.1, with our own scripts for the search, the relaxations and the size correction", "known_error": "As it's run here, against 9 measured levels of interstitials (all in Si or Ge), this method was 0.23 eV off on average, or 20% of the gap (54% at worst), and mostly too high, where guessing mid-gap is 26% off. Any that it didn't find in the gap (2) count as at its edge. That missed our pass mark, since it lacked over a fifth of the levels. It gave no value for 1 more. The tests of the method as it's run here weren't blind: the calculation, and our rules for which values count, were refined after results on those cases had been seen, though nothing was fitted to them."}, "values": {"host_band_gap_eV": 15.53, "stable_charges": [1, 0], "further_charges_may_be_stable": true, "transition_levels": [{"charges": "+1/0", "above_valence_band_eV": 14.64, "below_conduction_band_eV": 0.89}], "capture_of_a_carrier": {"charge_before": 0, "captures": "hole", "zero_phonon_line_eV": 14.64, "relaxation_energy_eV": 3.91, "mean_phonon_energy_meV": 51, "huang_rhys_factor": 76.6, "classical_barrier_to_nonradiative_capture_eV": 7.36, "emission_peak_if_radiative_eV": 10.73, "emission_width_at_300_K_eV": 1.21}}}}, "agreement": "The functionals r²SCAN, HSE06 and DD-RSH-CAM agree that this defect can turn positive (a donor level), and that it is stable at a charge of +1 and 0. A level counts here however deep it is, and needn't dope the crystal. Further charges may be stable in each. No level has a value in two of them. Levels that aren't settled in r²SCAN and HSE06 are left out of this comparison, and may differ more. These results aren't independent: the hybrids start from r²SCAN's structures and spins, or from each other's, and try no other charge, and r²SCAN takes HSE06's band edges.", "formation_energy_from_the_elements_in_mid_gap": {"about": "The guest comes from its element at 0 K, and any atom that it replaces returns to its own, so no compound limits their chemical potentials. The Fermi level is in the middle of HSE06's gap, and each method has its own lowest charge there. The elements have r²SCAN's structures and magnetic orders in each method, but for weak moments and moves worth under 0.05 eV, and any change that r²SCAN found in a larger supercell is added in each. Unless it's noted otherwise, the r²SCAN and rev-vdW-DF2 values are VASP's, shifted by our DFT code's difference from it on single points in r²SCAN. The HSE06 value comes from the same code and supercells as its levels, with no dispersion forces. The rev-vdW-DF2 value comes from single points in VASP on r²SCAN's structures and spins, at each charge within 0.5 eV of the lowest in r²SCAN. HSE06's and rev-vdW-DF2's formation energies haven't been checked against measurements.", "r²SCAN": {"program": "VASP, shifted towards our DFT code", "charge": 1, "energy_eV": -0.98}, "HSE06": {"program": "our DFT code", "charge": 1, "energy_eV": -0.56, "by_charge_with_fermi_level_at_valence_band_top_eV": {"+1": -5.83}}, "rev-vdW-DF2": {"program": "VASP, shifted towards our DFT code", "charge": 1, "energy_eV": -0.75}, "agreement": {"on_the_sign": "they agree", "spread_eV": 0.42, "spread_as_percent_of_the_mean_size": 55}}, "explaining_quantities": {"about": "These are for the first supercell, and the charges that came out stable, except those whose energy is only an estimate. Each functional relaxes from the last one's structure, and stops once it's predicted to gain under 8 meV more (16 in r²SCAN, after its first step), so distances may be a few hundredths of an Å off its own minimum, or still the last one's. One k-point can split bonds that should be equal, by as much as 6% for a soft centre in a narrow gap, and so a splitting of that size doesn't show a real distortion. A guest's move off its site may be false too. Orbitals are Kohn–Sham ones at the supercell's one k-point, which misses the band edges, and count from that functional's own valence-band top with no correction for the cell's charge, so they aren't transition levels. The nearest atoms needn't all be bonded.", "host_band_edges_on_r²SCAN's_structure_with_the_mean_potentials_aligned": {"r²SCAN": {"valence_band_top_eV": 0.0, "conduction_band_bottom_eV": 9.08}, "HSE06": {"valence_band_top_eV": -1.18, "conduction_band_bottom_eV": 9.34}}, "host_static_permittivity_in_r²SCAN_principal_values": [4.7, 4.7, 5.0], "r²SCAN": {"moments_and_shares": "within VASP's atomic spheres", "by_charge": {"+1": {"no_atom_moved_in_this_functional": true, "nearest_atoms_Å": {"F": [2.29, 2.29, 2.29, 2.52, 2.53, 2.53, 2.53, 2.53, 2.54, 2.77, 2.77, 2.77]}, "largest_move_of_a_host_atom_Å": 0.28, "the_cell's_moment_μB": 0, "highest_filled_orbital": {"eV": -0.18, "percent_on_the_guest": 0}, "lowest_empty_orbital": {"eV": 9.64, "percent_on_the_guest": 5}}, "0": {"is_settled": false, "nearest_atoms_Å": {"F": [2.29, 2.31, 2.33, 2.51, 2.53, 2.54, 2.57, 2.58, 2.59, 2.82]}, "largest_move_of_a_host_atom_Å": 0.7, "percent_of_the_trapped_carrier_on_the_guest": 12}}}, "HSE06": {"moments_and_shares": "Hirshfeld's and Voronoi's, in our DFT code", "by_charge": {"+1": {"nearest_atoms_Å": {"F": [2.29, 2.29, 2.3, 2.53, 2.53, 2.53, 2.54, 2.54, 2.54, 2.76, 2.76, 2.76]}, "largest_move_of_a_host_atom_Å": 0.27, "the_cell's_moment_μB": 0, "highest_filled_orbital": {"eV": -0.19, "percent_on_the_guest": 0}, "lowest_empty_orbital": {"eV": 11.11, "percent_on_the_guest": 1}}}}, "DD-RSH-CAM": {"moments_and_shares": "Hirshfeld's and Voronoi's, in our DFT code", "by_charge": {"+1": {"nearest_atoms_Å": {"F": [2.35, 2.35, 2.35, 2.52, 2.52, 2.52, 2.52, 2.52, 2.52, 2.64, 2.64, 2.64]}, "largest_move_of_a_host_atom_Å": 0.19, "the_cell's_moment_μB": 0, "highest_filled_orbital": {"eV": -0.23, "percent_on_the_guest": 0}, "lowest_empty_orbital": {"eV": 16.1, "percent_on_the_guest": 1}}, "0": {"nearest_atoms_Å": {"F": [2.33, 2.37, 2.39, 2.49, 2.52, 2.53, 2.55, 2.56, 2.61, 2.68, 2.72]}, "largest_move_of_a_host_atom_Å": 0.82, "the_cell's_moment_μB": 1, "moment_on_the_guest_μB": 0.1, "highest_filled_orbital": {"eV": 10.94, "percent_on_the_guest": 8}, "lowest_empty_orbital": {"eV": 15.98, "percent_on_the_guest": 2}}}}}, "structure": {"host": {"relaxed_in": "r²SCAN", "relaxed_by": "our DFT code", "cell": {"a": 4.884, "c": 12.484}, "sites": [["Al", "6b", 0, 0, 0], ["F", "18e", 0.4135, 0, 0.25]], "starting_structure": "a measured one from the Crystallography Open Database"}, "defect_in_r²SCAN": {"supercell_vectors_Å": [[-4.884, -8.459, 0.0], [-9.768, 0.0, 0.0], [-4.884, -2.82, -8.323]], "the_16_nearest_atoms_from_the_guest_by_charge_Å": {"+1": [["F", 1.14, 1.98, 0.0], ["F", -2.29, 0.0, -0.01], ["F", 1.14, -1.99, 0.0], ["F", 1.41, 0.4, 2.06], ["F", 1.4, -0.41, -2.06], ["F", -0.36, 1.42, -2.06], ["F", -1.06, 1.02, 2.06], ["F", -0.36, -1.43, 2.06], ["F", -1.06, -1.02, -2.07], ["F", 2.77, 0.0, 0.0], ["F", -1.38, -2.4, -0.01], ["F", -1.39, 2.4, 0.0], ["Al", 2.52, 1.47, 1.07], ["Al", 0.01, 2.92, -1.07], ["Al", 2.52, -1.48, -1.07], ["Al", -2.54, 1.44, 1.07]], "0, not settled": [["F", -2.29, -0.02, 0.01], ["F", 1.4, 1.84, -0.09], ["F", 1.15, -2.02, 0.05], ["F", 1.42, -0.49, -2.02], ["F", 1.41, 0.34, 2.08], ["F", -1.08, 0.99, 2.08], ["F", -1.06, -1.14, -2.04], ["F", -0.36, -1.48, 2.08], ["F", -0.49, 1.29, -2.2], ["F", -1.39, -2.45, 0.04], ["F", 2.88, -0.13, 0.07], ["Al", -0.07, 2.82, -0.96], ["Al", -2.54, -1.49, -1.02], ["Al", 2.57, 1.39, 1.11], ["Al", 2.53, -1.55, -1.03], ["Al", -0.02, -0.1, -3.15]]}}}, "notes": {"on all the methods": ["Charges from +1 to −1 were calculated, in a supercell of 64 atoms whose images lie 9.8 Å apart. There, at one mean-value k-point, away from Γ, VASP relaxed 25 defect structures with PBEsol, and then, with r²SCAN, the best at each charge that the defect held. A relaxation stops, often at its first step in the second functional, once it is predicted to gain under 4 meV more in the first or 8 meV in the second (16 after its first step), and that gain is counted. One that runs out of steps may have up to 50 meV left. The size correction (after Kumagai and Oba) uses a static permittivity of 4.7 to 5.0 by axis. Of the structures in PBEsol, 16 began from random places, at a charge of +1, and one of these came to no usable end. An earlier best structure at each such charge was also relaxed further in PBEsol, towards a tolerance of 0.2 meV. Where PBEsol left other forms near the best there, the lowest few were relaxed in r²SCAN too. That stage found no clearly lower state that is counted.", "Only its likeliest places and some random ones were calculated, so a lower one may have been missed.", "A guest that takes a host atom's site, and leaves that atom between the others, can count as this defect too, but the search often misses such forms. The values aren't compared with those of the two as separate defects, which may cost less.", "Only the nearest neighbours are listed, so longer bonds may be left out.", "Every value leaves out spin–orbit coupling, which in r²SCAN hardly changes the host's gap.", "The host was relaxed with its symmetry kept. On a coarser k-mesh that both codes took, VASP's gap with the supercell's PAW files differs from our DFT code's in HSE06 by −0.041 eV (−0.4%), and in DD-RSH-CAM by −0.172 eV (−1.1%). The conduction-band bottom is set by our DFT code's gap, so depths below it from VASP's cells would change by as much against VASP's own.", "DD-RSH-CAM's share of exact exchange comes from the electronic permittivity in r²SCAN, and wasn't made self-consistent. Fitted to the screening in the random-phase approximation on r²SCAN's bands, its inverse range is 1.55 Å⁻¹.", "The search can still miss a lower structure. In 91 settled defects of a random sample, twelve further random starting structures at each charge that they held lowered the least energy at some Fermi level by over 0.1 eV in 11, in r²SCAN's first supercell. The median of those falls was 0.4 eV (17% of the gap), and the largest 1.9 eV. Counting unstable charges too, 27 of 424 states fell by over 0.1 eV. This record's search had one more round than was tested there, and how often that still misses a structure wasn't measured.", "To scale any error here, 0.1 eV is 0.95% of this crystal's gap in HSE06. The tests and other runs of ours that the methods' notes cite mostly used earlier builds of the programs."], "on r²SCAN": ["Aligned by the mean electrostatic potential, HSE06's valence-band top lies 1.18 eV below r²SCAN's, and its conduction-band bottom 0.26 eV above r²SCAN's, whose gap is 9.08 eV with the supercell's settings. Unless it is said below, a deep level stays put while those edges move, so its depth changes by that edge's shift.", "With r²SCAN, VASP also relaxed the states that are stable or nearly so in a larger supercell, of 152 atoms whose images lie 12.5 Å apart, and corrected them likewise. That changed their energies by −0.08 eV at +1 and −0.25 eV at 0 with the electron trapped. The results include those changes, while the structures are the first cell's. Any other charge takes the change of the nearest one that was repeated without a trapped carrier. Counting from the valence-band top, the first cell alone gave (+1/0) at 9.67 eV. Not all of that is settled. A still larger cell might move (+1/0) by up to as much again, either way.", "It isn't known whether the defect can turn negative.", "At a charge of +1, it has 12 F at 2.29 to 2.77 Å. At a charge of 0 the defect has the localised electron. 42% of its orbital is on one Al, with 30% in all on three F and 12% on one K nearby. The Al's 6 bonds to F, of 1.76 to 1.84 Å, lengthen by between 0.05 and 0.40 Å.", "From its element at 0 K, whatever else that would form, it costs 1.28 eV less.", "The following capture's numbers are only for information, and aren't settled, since the energy of one of its two charges isn't. At a charge of 0 the defect can capture a hole from the valence-band top, which frees 9.50 eV. The atoms then move, by 4.5 amu^½ Å in mass-weighted distance, and give 3.41 eV to phonons, so the emission peaks at 6.09 eV. That relaxation includes its change of +0.10 eV from the first supercell to the larger one in r²SCAN, since that cell changed the two charges' energies unequally. Of the first supercell's 3.31 eV, 0.64 eV is the correction for the cell's size, mostly for the ions' polarisation beyond it. The motion and its forces are only those within the cell. By the forces that set off that motion, the phonons' mean energy is 51 meV, and so the Huang–Rhys factor is 67. That makes the band 0.98 eV wide at half its height in the cold, and 1.13 eV at 300 K. The two states' parabolas cross 2.7 eV up, which is the classical barrier to capture without light. Any error in HSE06's gap passes into these energies.", "At a charge of 0 the electron is loosely trapped. In our tests such ones came out up to 1.1 eV deeper than in HSE06, so that charge's energy and levels aren't settled.", "These numbers aren't settled, and are only for information. With the Fermi level at the valence-band top, the formation energy came out at 4.54 eV at a charge of 0. A localised carrier's energy is from an orbital of the distorted cell without it, and moves with its band edge from r²SCAN to HSE06. Counted from the valence-band top, the runs put the level (+1/0) at 9.50 eV.", "F₂ is taken as no richer than at 1000 K and 1 bar, and all else is at 0 K. With the Fermi level less than 4.96 eV above the valence-band top its energy is below zero, so it would form until it had pushed the Fermi level back.", "HSE06 often makes so wide a gap too narrow, by a few tenths of an eV or, in the widest, by over 2 eV, so levels may lie further from one edge or both than is given, and one just inside the true gap may be missed. The edges' error also passes into the formation energies of charged states, and of those with a shallow or localised carrier.", "The chemical potentials rest on energies at 0 K in r²SCAN, by our DFT code, of the elements, the host and any competing phases, each relaxed within its symmetry and searched for lower magnetic states in small cells. Those phases were picked from lists of known and predicted crystals by earlier calculations and learned potentials' estimates, so one may have been missed. Unmeasured cells that seem to be only the host with a little of the guest weren't counted."], "on HSE06": ["Our DFT code then relaxed the perfect cell and two of the defect's structures in HSE06, on the same lattice. The perfect cell's atoms moved by up to 0.01 Å, which gained 0.02 eV, and the defect's structures were given the same moves beforehand. The valence-band top and the gap of 10.54 eV are HSE06's by our DFT code for the crystal's own cell, whose atoms were relaxed likewise, but on a k-mesh and with its symmetry kept. That widened the gap by 0.03 eV.", "At each structure's end our DFT code searched for a lower electronic state, with the net spin free. The atoms were held in that search, so it can miss a state that is lower only once they have moved. For the states that count it found none more than 0.03 eV lower.", "With r²SCAN, VASP also relaxed the states that are stable or nearly so in a larger supercell, of 152 atoms whose images lie 12.5 Å apart, and corrected them likewise. That changed their energies by −0.08 eV at +1 and −0.25 eV at 0. HSE06 wasn't run in that cell, and its energies at those charges are given the same changes. A still larger cell might move a level by up to as much again, either way. Any other charge takes the change of the nearest one that was repeated without a trapped carrier. Where its own electron is spread and not trapped, that state takes the change of the one without it.", "As the Fermi level rises through the gap, the defect's charge goes from +1 to 0. (+1/0) isn't settled: at a charge of 0, the study in r²SCAN, with self-interaction taken out, traps its electron, and the hybrid binds it less than that study does, and by under 0.6 eV if at all, starting from a structure from that study. It isn't known whether the defect can turn negative.", "Counting from the valence-band top, the study from r²SCAN's energies, in HSE06's gap of 10.52 eV on r²SCAN's structure, has (+1/0) at 9.50 eV. That study's energy at a charge of 0 isn't plain r²SCAN's, whose self-interaction tends to spread a carrier. The trapped electron's energy is taken from its orbital, as calculated in the same structure without that carrier. Not all of that study's levels are settled.", "At a charge of +1, it has 12 F at 2.29 to 2.76 Å.", "The defect's own relaxation in HSE06 gained 0.01 eV at +1. With self-interaction taken out, the study in r²SCAN traps an electron 1.01 eV from the conduction-band bottom, at a charge of 0. Methods can differ by half an eV or more on such a carrier, even on one structure.", "These further numbers aren't settled. A state at a charge of 0 isn't counted, since a carrier is bound less than in r²SCAN with its self-interaction taken out. If it is counted, then by HSE06's own states, at +1 and 0, (+1/0) lies 0.23 eV inside the conduction band.", "No starting structure put a second electron into the first one's distortion, so a state with two may lie lower than any here, which would deepen its level or add one.", "HSE06 often makes so wide a gap too narrow, by a few tenths of an eV or, in the widest, by over 2 eV, so levels may lie further from one edge or both than is given, and one just inside the true gap may be missed."], "on DD-RSH-CAM": ["Our DFT code then relaxed the perfect cell and two of the defect's structures in DD-RSH-CAM, on the same lattice. The perfect cell's atoms moved by up to 0.14 Å, which gained 0.98 eV, and the defect's structures were given the same moves beforehand. The valence-band top and the gap of 15.53 eV are DD-RSH-CAM's by our DFT code for the crystal's own cell, whose atoms were relaxed likewise, but on a k-mesh and with its symmetry kept. That widened the gap by 0.12 eV. DD-RSH-CAM's share of exact exchange falls from 100% at short range to 51% at long range, which is the inverse of the crystal's electronic permittivity, and is half way between at 0.3 Å.", "At each structure's end our DFT code searched for a lower electronic state, with the net spin free. The atoms were held in that search, so it can miss a state that is lower only once they have moved. For the states that count it found none more than 0.03 eV lower.", "With r²SCAN, VASP also relaxed the states that are stable or nearly so in a larger supercell, of 152 atoms whose images lie 12.5 Å apart, and corrected them likewise. That changed their energies by −0.08 eV at +1 and −0.25 eV at 0. DD-RSH-CAM wasn't run in that cell, and its energies at those charges are given the same changes. A still larger cell might move a level by up to as much again, either way. Any other charge takes the change of the nearest one that was repeated without a trapped carrier. Where its own electron is spread and not trapped, that state takes the change of the one without it.", "As the Fermi level rises through the gap, the defect's charge goes from +1 to 0. (+1/0) lies 14.64 eV above the valence-band top and 0.89 eV below the conduction-band bottom. No negative state was found to be stable in the gap (but no starting structure put a second electron into the first one's distortion).", "Counting from the valence-band top, the study from r²SCAN's energies, in HSE06's gap of 10.5 eV, has (+1/0) at 9.50 eV. That puts (+1/0) 1.01 eV below HSE06's conduction-band bottom. That study's energy at a charge of 0 isn't plain r²SCAN's, whose self-interaction tends to spread a carrier. The trapped electron's energy is taken from its orbital, as calculated in the same structure without that carrier. Not all of that study's levels are settled.", "At a charge of +1, it has 12 F at 2.35 to 2.64 Å. At a charge of 0, with one unpaired electron and 43% of the atoms' spin on one Al, it has 11 F at 2.33 to 2.72 Å, and one F atom has moved 0.8 Å away from it.", "The defect's own relaxation in DD-RSH-CAM gained 0.15 eV at +1 and 0.19 eV at 0. With self-interaction taken out, the study in r²SCAN traps an electron 1.01 eV from the conduction-band bottom, at a charge of 0. Methods can differ by half an eV or more on such a carrier, even on one structure.", "At a charge of 0 the defect can capture a hole from the valence-band top, which frees 14.64 eV. The atoms then move, by 4.9 amu^½ Å in mass-weighted distance, and give 3.91 eV to phonons, so the emission peaks at 10.73 eV. That relaxation includes its change of +0.10 eV from the first supercell to the larger one in r²SCAN, since that cell changed the two charges' energies unequally. Of the first supercell's 3.81 eV, 0.64 eV is the correction for the cell's size, mostly for the ions' polarisation beyond it. The motion and its forces are only those within the cell. By the forces that set off that motion, the phonons' mean energy is 51 meV, and so the Huang–Rhys factor is 77. That makes the band 1.05 eV wide at half its height in the cold, and 1.21 eV at 300 K. The two states' parabolas cross 7.4 eV up, which is the classical barrier to capture without light. Any error in DD-RSH-CAM's gap passes into these energies. Stiff modes rule the phonons' mean energy, so the Huang–Rhys factor is a lower bound. This hybrid's light, as it's calculated here, wasn't checked against measurement.", "In our tests on seven alkali halides, DD-RSH-CAM's gap was within 0.45 eV of the measured one in five, and 0.8 and 1.3 eV too wide in the two fluorides. So this gap may be too wide, and levels may lie nearer one edge or both than is given."]}, "run_times": ["HSE06 single point, with a search for lower states, in our DFT code (64 atoms): 109 s on 8 vCPUs (AMD EPYC).", "HSE06 relaxation, with a search for lower states, in our DFT code, 3 runs (64 to 65 atoms): 71 to 271 s each on 8 vCPUs (AMD EPYC, Intel Xeon).", "HSE06 band edges of the host in our DFT code (8 atoms): 6 s on 16 vCPUs (AMD EPYC).", "HSE06 relaxation of the host's own cell in our DFT code (8 atoms): 19 s on 8 vCPUs (AMD EPYC).", "HSE06 band edges of the host in our DFT code (8 atoms): 10 s on 8 vCPUs (AMD EPYC).", "DD-RSH-CAM single point, with a search for lower states, in our DFT code, 2 runs (64 to 65 atoms): 121 to 190 s each on 8 vCPUs (AMD EPYC).", "DD-RSH-CAM relaxation, with a search for lower states, in our DFT code, 3 runs (64 to 65 atoms): 182 to 694 s each on 8 vCPUs (AMD EPYC).", "DD-RSH-CAM band edges of the host in our DFT code (8 atoms): 11 s on 16 vCPUs (AMD EPYC).", "DD-RSH-CAM relaxation of the host's own cell in our DFT code (8 atoms): 32 s on 8 vCPUs (AMD EPYC).", "DD-RSH-CAM band edges of the host in our DFT code (8 atoms): 18 s on 8 vCPUs (AMD EPYC).", "HSE06 single point of a reference in our DFT code (1 atoms): 16 s on 8 vCPUs (AMD EPYC).", "r²SCAN single point, with a search for lower states, in our DFT code, 3 runs (64 to 65 atoms): 21 to 62 s each on 8 vCPUs (AMD EPYC, Intel Xeon).", "r²SCAN single point of a reference in our DFT code (1 atoms): 3 s on 8 vCPUs (AMD EPYC)."]}